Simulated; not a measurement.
{"formula": "La2MgPt4Sn3", "space_group": "P-4m2", "property": "orbital make-up of the electronic states", "method": {"name": "r²SCAN, with Löwdin's projections of the states", "program": "our DFT code", "known_error": "In our tests on 61 crystals, our DFT code and VASP agreed within 0.05 eV on a centre and 1 point on a share nine times in ten, but another choice of orbitals often changes a share by 10 to 60% of itself, and typically moves a centre by 0.1 eV, or by 0.3 for an early metal's d and 0.7 for a metal's p."}, "notes": ["Our DFT code projects the states on free atoms' orbitals, made orthogonal by Löwdin's method, and our own script averages over energy, so counts and shares are approximate.", "A shell's centre is the mean energy of the middle 80% of its filled states, over all its element's atoms, and its marks are the means around their 10% and 90% points. Its count includes its share of the bonds, so a formally empty shell has one too.", "Energies are from the Fermi level, and states are counted down to −12 eV, or −17 for La 5d, Sn 5s and Sn 5p. A shell may have gaps between its marks, so its centre is a mean and needn't be a level. Weight in a distant band can pull a mark far out, and the centre too.", "Densities of states are of both spins, and are converged to about 5%, except beside narrow peaks and in dips. Those at the Fermi level are averaged over about 0.1 eV, so beside a steep edge they take in its tail.", "The rest of the states lies in shells that aren't named, such as most elements' outer s, or in no orbital, as between the atoms. Most metals' empty p shells aren't projected on, so their neighbours' counts and shares take in part of that weight.", "The d shell of La is wide enough to take in part of the neighbours' states, so its weight in the filled states and at the Fermi level can be too high.", "The f shell of La is empty in the free atom, so its count is mixed in from other states, and its weight in the filled states and at the Fermi level depends much on the projection.", "These states are calculated without spin–orbit coupling, which would split Pt 5d and Sn 5p."], "values": {"filled_shells": {"La 5d": {"electrons_per_atom": 2.1, "centre_eV": -2.39, "lower_mark_eV": -6.7, "upper_mark_eV": -0.3}, "La 4f": {"electrons_per_atom": 0.2, "centre_eV": -1.88, "lower_mark_eV": -4.6, "upper_mark_eV": -0.2}, "Pt 5d": {"electrons_per_atom": 9.1, "centre_eV": -3.4, "lower_mark_eV": -4.8, "upper_mark_eV": -1.9}, "Sn 5s": {"electrons_per_atom": 1.4, "centre_eV": -8.0, "lower_mark_eV": -9.4, "upper_mark_eV": -2.5}, "Sn 5p": {"electrons_per_atom": 2.9, "centre_eV": -3.3, "lower_mark_eV": -5.6, "upper_mark_eV": -0.5}}, "states_at_the_fermi_level_per_eV_per_atom": 0.48, "mean_states_per_eV_per_atom_in_ranges_from_the_fermi_level": {"−1.5 to 0 eV": 0.54, "−0.3 to 0 eV": 0.53, "0 to 0.3 eV": 0.61, "0 to 1.5 eV": 0.46}, "shares_at_the_fermi_level_percent": {"La 5d": 32, "Sn 5p": 26, "Pt 5d": 22, "La 4f": 3, "Sn 5s": 2, "the rest": 15}, "states_at_the_fermi_level_per_eV_per_atom_of_its_element": {"La 5d": 0.76, "La 4f": 0.082, "Pt 5d": 0.26, "Sn 5s": 0.03, "Sn 5p": 0.41}}, "structure": {"cell": {"a": 4.576, "c": 10.713}, "sites": [["La", "2g", 0, 0.5, 0.2571], ["Mg", "1a", 0, 0, 0], ["Pt", "1c", 0.5, 0.5, 0.5], ["Pt", "1d", 0, 0, 0.5], ["Pt", "2g", 0, 0.5, 0.8708], ["Sn", "1b", 0.5, 0.5, 0], ["Sn", "2g", 0, 0.5, 0.6282]], "relaxed_in": "r²SCAN", "starting_structure": "a calculated one from the Alexandria database"}, "ground_state": {"method": "r²SCAN", "program": "our DFT code", "energy_above_hull_meV_per_atom": 44, "magnetic_order": "none"}, "notes_on_the_results": {"notes": ["Within 1.5 eV of the Fermi level the density of states, per eV and atom and averaged over about 0.1 eV, is highest (0.72) at −0.70 eV. Within 1.5 eV of the Fermi level it is lowest (0.32) at the lower end of that range."]}, "run_times": {"this_property": ["Our DFT code, r²SCAN single point with density of states (10 atoms, 256 k-points, 1,176-point k-mesh for the density of states): 39 s on 16 vCPUs (AMD EPYC)."]}}